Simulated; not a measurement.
{"formula": "Sc4RuCu2In", "space_group": "R-3m", "property": "optical response and colour of a metal", "method": {"name": "r²SCAN", "program": "dft", "known_error": "In our tests on 21 metals, its reflectance near 633 nm missed the measured one by 4 percentage points in the median, but by 19 to 28 in copper, TiN and AuAl₂, and in an earlier test by 38 in VN."}, "notes": ["The spectrum is that of independent particles, without local fields or spin–orbit coupling. The free electrons' damping isn't calculated, but taken as 0.1 eV. The transitions between bands are smeared by 0.1 eV, and their lifetimes, which would smooth peaks and dips, are left out.", "A reflectance is a flat surface's at normal incidence, and the colour is that of its mirror reflection in daylight. They and ε are means over polarisations. The film is free-standing and has that mean ε, and the sunlight is AM1.5G. The sphere is far smaller than the wavelength, and a value for a range is a mean over photon energy. The dip is the lowest clear local minimum from 390 to 750 nm, and its place is only rough.", "r²SCAN puts the filled d bands of Cu too high, so any transitions from them begin too low, in a true metal by some tenths of an eV.", "The lowest plasmon is taken as the first energy at which ε₁ rises through zero with an ε₂ under 2, or under 5 if that zero is sharp. The strongest peak of energy loss can lie far higher. Over 8 eV ε₁ often grazes zero, so the plasmon can be many eV wide, and another zero could have counted. Its energy hasn't been tested against measurement."], "values": {"unscreened_plasma_energy_of_free_electrons_eV": 4.01, "least_unscreened_plasma_energy_over_polarisations_eV": 3.49, "polarisation_of_plasmon_and_onset": "across c", "lowest_plasmon_eV": 12.85, "interband_onset_eV": null, "reflectance_percent": {"450 nm": 47, "550 nm": 45, "633 nm": 43, "650 nm": 43}, "permittivity_at_633_nm": {"ε1": 3.9, "ε2": 14}, "dip_in_reflectance": {"wavelength_nm": 700, "reflectance_percent": 41}, "interband_ε2": {"0.5 eV": 85, "0.75 eV": 50, "1 eV": 23, "1.25 eV": 13, "1.5 eV": 11, "2 eV": 14, "3 eV": 10, "5 eV": 11}, "colour_CIELAB": {"L*": 73, "a*": -2, "b*": -1, "C*": 2}, "sunlight_absorbed_by_an_opaque_piece_percent": 44, "daylight_through_a_10_nm_film_percent": 30, "width_of_hyperbolic_range_eV": 0.0, "absorption_of_a_small_sphere_in_water_um2_per_um3": {"400 to 700 nm": 17, "700 to 1350 nm": 9.0}, "mean_interband_ε2_from_800_to_2500_nm": 32}, "structure": {"cell": {"a": 4.68, "c": 22.999}, "sites": [["Sc", "6c", 0, 0, 0.1151], ["Sc", "6c", 0, 0, 0.3679], ["Ru", "3a", 0, 0, 0], ["Cu", "6c", 0, 0, 0.2465], ["In", "3b", 0, 0, 0.5]], "relaxed_in": "r²SCAN", "starting_structure": "a calculated one from the Alexandria database"}, "ground_state": {"method": "r²SCAN", "program": "dft", "energy_above_hull_meV_per_atom": 30, "magnetic_order": "none"}, "notes_on_the_results": {"notes": ["The free electrons' plasma energy is 4.01 eV (4.2 across c and 3.5 along c). The plasmon is given for light polarised across c, where the crystal conducts best. That polarisation's ε₁ first rises through zero at 1.72 eV, but with an ε₂ of 9.1 that is too damped to count as a plasmon. The lowest zero that is sharp, or has little loss, is the plasmon at 12.85 eV.", "Up to 8 eV, the mean ε₂ of the transitions between bands has local peaks of 15 at 2.4 eV and 13 at 3.9 eV. For light polarised across c, the ε₂ of the transitions between bands is already over 1 at 0.3 eV, the lowest energy that is looked at, so no onset is given. A clear window, in which it stays under 1 just above the plasmon, is looked for only where the plasmon lies under 5 eV.", "At 633 nm, depending on the polarisation, it reflects 41% across c and 47% along c, a contrast of 6 points.", "Between 0.5 and 5 eV, a small sphere of it in water absorbs with its most prominent peak at 1.61 eV, where its cross-section for each volume is 17 μm² per μm³ and ε is −3.2 + 8.6i for the polarisation that absorbs most. By 5 eV that cross-section has risen further, to 48. The sphere's plasmon needs ε₁ near −3.5 and a small ε₂.", "From 1.40 eV to 1.71 eV, ε₁ is negative for one polarisation and positive for another, and that is the widest of several such stretches. But to count as hyperbolic it has to be larger in size than ε₂ in both, and no such range is 0.05 eV wide. Within that stretch it comes nearest at 1.63 eV, where ε is −2.5 + 8.6i across c and 4.0 + 13i along c."]}, "run_times": {"this_property": ["r²SCAN single point with independent-particle optics (8 atoms, 500 k-points, 125 bands, k·p interpolation between the k-points): 74 s on 4 vCPUs (AMD EPYC)."]}}